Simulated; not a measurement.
{"formula": "Sr2CaAl2P4", "space_group": "C2/m", "property": "dielectric response", "method": {"name": "r²SCAN perturbation theory, at 0 K", "program": "dft", "known_error": "In our tests against measurements, in r²SCAN, electronic permittivities of main-group and closed-shell compounds were typically 4% too high (65 crystals), and static ones under 20 were 4% off (85, mostly measured at room temperature)."}, "notes": ["In our tests on crystals that have gaps under 1.5 eV and no Pb or Bi, the electronic permittivity was up to 40% off.", "The indices and the reflectance, at normal incidence, hold well below the gap and above the vibrations, and the polarisability is by Clausius and Mossotti's relation. A single permittivity is a mean over directions, and the single index and the reflectance follow from the mean electronic permittivity. The principal indices are listed lowest first, and the birefringence is their spread.", "Tensors have x along a and y in the plane of a and b, and a Born tensor is that of the atom at its site's listed position, with a row for each direction of the field. An element's sites are numbered in the structure's order.", "The listed frequencies are harmonic, at Γ and transverse, with each degenerate set given once. Stability away from Γ wasn't calculated."], "caution": "Some of these results are doubtful; see the notes after them.", "values": {"static_permittivity": 16.1, "electronic_permittivity": 7.94, "ionic_permittivity": 8.18, "refractive_index": 2.82, "principal_refractive_indices": [2.726, 2.825, 2.898], "birefringence": 0.172, "reflectance_below_the_gap": 0.227, "electronic_polarisability_Å3_per_formula_unit": 35.0, "static_permittivity_tensor": [[15.7, 0, 1.5], [0, 16.4, 0], [1.5, 0, 16.2]], "electronic_permittivity_tensor": [[7.69, 0, 0.43], [0, 7.98, 0], [0.43, 0, 8.14]], "born_charges_e": [{"site": "Sr", "mean": 2.65, "tensor": [[2.27, 0, 0.2], [0, 2.52, 0], [0.27, 0, 3.16]]}, {"site": "Ca", "mean": 2.15, "tensor": [[2.67, 0, -0.53], [0, 2.26, 0], [-0.94, 0, 1.51]]}, {"site": "Al", "mean": 2.06, "tensor": [[2.37, 0, 0.56], [0, 2.46, 0], [0.83, 0, 1.35]]}, {"site": "P1", "mean": -2.82, "tensor": [[-2.95, 0, 0.06], [0, -3.17, 0], [-0.16, 0, -2.35]]}, {"site": "P2", "mean": -2.96, "tensor": [[-3.02, 0, -0.55], [0, -2.95, 0], [-0.48, 0, -2.91]]}], "infrared_active_frequencies_cm-1": [94, 100, 131, 158, 166, 194, 249, 251, 300, 319, 356, 442], "permittivity_that_each_adds": [0.4, 1.09, 1.91, 0.0, 0.83, 0.68, 0.9, 0.7, 0.07, 0.82, 0.39, 0.38], "other_optical_frequencies_cm-1": [72, 95, 130, 161, 173, 196, 219, 260, 282, 310, 319, 461], "highest_polar_longitudinal_frequency_cm-1": 477}, "structure": {"cell": {"a": 15.344, "b": 3.957, "c": 7.379, "beta": 110.17}, "sites": [["Sr", "4i", 0.1214, 0, 0.5407], ["Ca", "2a", 0, 0, 0], ["Al", "4i", 0.3286, 0, 0.0207], ["P", "4i", 0.2135, 0, 0.1871], ["P", "4i", 0.4729, 0, 0.2561]], "relaxed_in": "r²SCAN", "starting_structure": "a calculated one from the Alexandria database"}, "ground_state": {"method": "r²SCAN", "program": "dft", "energy_above_hull_meV_per_atom": 49, "magnetic_order": "none"}, "notes_on_the_results": {"notes": ["The k-mesh may be coarse for the vibrations. It wasn't refined further, since a small error in their forces would change the static permittivity by under 4%.", "The least direct gap is only 0.81 eV in r²SCAN, whose gaps are usually too narrow, so the electronic permittivity and the figures that grow with it may be too large. In our tests r²SCAN's ε∞ was 7% above measurement in GaAs, but 29% in Cu₂O, whose band edge has d states.", "Of the 8.18 that the ions add to the mean permittivity, 1.91 comes from the vibration at 131 cm⁻¹ (kinetic energy 46% P, 33% Sr and 16% Al), 1.09 from that at 100 cm⁻¹ (53% Sr, 22% P and 16% Al) and 0.90 from that at 249 cm⁻¹ (57% P and 41% Ca). The lowest vibration that adds 0.1 or more is at 94 cm⁻¹ (44% Sr, 20% P, 19% Al and 18% Ca), and adds 0.40. The polar vibrations' mean frequency, weighted by what each adds and taken over inverse squares, is 152 cm⁻¹.", "The lowest optical vibration's kinetic energy is 99% Sr, and the highest one's 65% Al and 35% P.", "The structure's symmetry forbids piezoelectricity.", "The remaining notes are on the crystal's structure and ground state.", "At its size, the gap in r²SCAN is typically 20 to 40% too narrow, by our tests, and can be under half the real one."]}, "run_times": {"this_property": ["r²SCAN DFPT Γ-point phonons, permittivity and Born charges with their ground state (9 atoms, 135 k-points, 525-point k-mesh for the density and further k-points of its own for the field's response): 70 s on 16 vCPUs (AMD EPYC)."]}}